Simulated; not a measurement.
{"formula": "Rb2HfF6", "space_group": "P4_2/mnm", "property": "spin–orbit splittings at the band edges", "method": {"name": "r²SCAN with spin–orbit coupling", "program": "dft", "known_error": "In our tests on 11 semiconductors with no atom heavier than tellurium, r²SCAN's split-off energies were typically 5% under the measured ones (in Carrier and Wei, arXiv:cond-mat/0403409), while its gaps are usually too narrow, and its spin splittings have had only one test against measurement (Sakano et al., arXiv:1205.3005)."}, "notes": ["The bands, and so the gap, were made self-consistent with spin–orbit coupling, with no atom moved.", "The crystal has an inversion, which with time reversal keeps every level twofold, so no band's spins are split.", "The remaining notes are on the crystal's structure and ground state.", "The gap of a halide in r²SCAN is typically 25 to 35% too narrow, by our tests."], "structure": {"cell": {"a": 5.768, "c": 11.753}, "sites": [["Rb", "4e", 0, 0, 0.3376], ["Hf", "2a", 0, 0, 0], ["F", "4f", 0.246, 0.246, 0], ["F", "8j", 0.3313, 0.3313, 0.3756]], "relaxed_in": "r²SCAN", "starting_structure": "a calculated one from the Alexandria database"}, "values": {"r²SCAN_gap_without_the_coupling_eV": 7.52, "r²SCAN_gap_with_the_coupling_eV": 7.52, "valence_top_at": "Γ", "conduction_bottom_at": "Γ", "valence_spin_splitting_meV": 0, "valence_spin_splitting_coefficient_α_eV_Å": 0, "conduction_spin_splitting_meV": 0, "conduction_spin_splitting_coefficient_α_eV_Å": 0}, "ground_state": {"method": "r²SCAN", "program": "dft", "energy_above_hull_meV_per_atom": 32, "magnetic_order": "none"}, "notes_on_the_results": {"notes": ["Without the coupling, neither edge is a threefold level that lies clear of the other bands, so no split-off energy is given.", "The remaining notes are on the crystal's structure and ground state.", "The crystal lies 32 meV per atom above another structure of this formula, a measured one (COD 1534288) in space group P-3m1."]}, "run_times": {"this_property": ["r²SCAN+SOC single point with band energies (18 atoms, 32 k-points, with a search for the band edges over many further k-points): 15 s on 16 vCPUs (Intel Xeon)."]}}